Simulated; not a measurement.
{"formula": "Na2BaBiH", "space_group": "P4/mmm", "property": "effective masses", "method": {"name": "r²SCAN+rVV10 without spin–orbit coupling or phonons, as the bare bands' conductivity masses, averaged over each edge's carriers at 300 K", "program": "The DFT code and BoltzTraP2 26.3.1", "known_error": "Our tests don't cover masses that fail their checks, or that are from a gap under 0.1 eV."}, "notes": ["Carrier masses, by BoltzTraP2 on the DFT code's bands in r²SCAN+rVV10 without spin–orbit coupling, whose gap is 0.07 eV. They are averaged over the carriers in all of a band edge's valleys at 300 K, with one relaxation time. The figures in these notes are only a guide, and aren't given as values.", "The remaining notes are on the crystal's structure and ground state.", "Without spin–orbit coupling, the gap in r²SCAN+rVV10 of a compound of Pb, Bi or Po can be far wider than the real one, as it is in PbTe and Bi₂Te₃."], "caution": "Some of these results are doubtful; see the notes after them.", "values": {"electron_mass_mₑ": null, "hole_mass_mₑ": null}, "structure": {"cell": {"a": 5.025, "c": 5.396}, "sites": [["Na", "2e", 0, 0.5, 0.5], ["Ba", "1a", 0, 0, 0], ["Bi", "1c", 0.5, 0.5, 0], ["H", "1b", 0, 0, 0.5]], "relaxed_in": "r²SCAN+rVV10", "starting_structure": "a calculated one from the Alexandria database"}, "ground_state": {"method": "r²SCAN+rVV10", "program": "dft", "energy_above_hull_meV_per_atom": 67, "magnetic_order": "none"}, "notes_on_the_results": {"notes": ["Electrons, whose edge lies at A: 0.45 mₑ in the ab plane and 0.35 along c, with a harmonic mean of 0.41. Their density-of-states mass, with all bands and valleys, is 0.70 mₑ. Two bands meet at the edge, to within 5 meV.", "Holes, whose edge lies at Z: 0.21 mₑ in the ab plane and 2.18 along c, with a harmonic mean of 0.30. Their density-of-states mass, with all bands and valleys, is 0.71 mₑ. Two bands meet at the edge, to within 5 meV.", "With a gap under 0.1 eV the masses are unsure, since a slight error in the levels could close it, or change a light mass greatly.", "The remaining notes are on the crystal's structure and ground state.", "Spin–orbit coupling takes the ground state's density of states at the Fermi level from 0.00 to 0.06 per eV per atom."]}, "run_times": {"this_property": ["r²SCAN+rVV10 single point with band energies, 2 runs (5 atoms, 320 k-points): 12 s (bands at 48 k-points) and 16 s (bands at 142 k-points) on 4 vCPUs (Intel Xeon).", "r²SCAN+rVV10 single point with band energies, 4 runs (5 atoms, 320 k-points): from 6 s to 14 s (both of those: bands at 320 k-points) on 16 vCPUs (Intel Xeon), summing to 35 s.", "BoltzTraP2, band interpolation and Boltzmann transport (5 atoms, 4 bands, 593 irreducible k-points): 19 s on 4 vCPUs (AMD EPYC).", "Together these used 12 vCPU-minutes."]}}